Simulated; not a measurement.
{"formula": "CaBr2", "space_group": "Pnnm", "property": "relaxed structure and ground state", "method": {"name": "LAK", "program": "VASP 6.6.1", "in_general": "The crystal is relaxed with density functional theory in VASP, a plane-wave PAW code, using LAK, a meta-GGA functional, with spin. DFT starts from a learned potential's guess (PET-MAD or PET-OMat) where that lies near the starting structure, and from the starting structure too where the guess goes far. A few collinear magnetic orders are tried wherever a moment survives, and the relaxation keeps the starting symmetry unless such an order lowers it. All this is at 0 K, for perfectly ordered crystals, without zero-point energy, spin–orbit coupling, a Hubbard U or long-range dispersion forces. VASP gives the energies, forces and stresses, and our own optimiser moves the atoms and the cell, with the stress corrected for the finite cutoff."}, "structure": {"cell": {"a": 6.543, "b": 6.978, "c": 4.333}, "sites": [["Ca", "2a", 0, 0, 0], ["Br", "4g", 0.2572, 0.3418, 0]], "relaxed_in": "LAK", "starting_structure": "a measured one from the Crystallography Open Database", "before_relaxation": {"space_group": "Pnnm", "cell": {"a": 6.584, "b": 6.871, "c": 4.342}, "sites": [["Ca", "2a", 0, 0, 0], ["Br", "4g", 0.275, 0.325, 0]]}}, "values": {"volume_Å3_per_atom": 32.97, "density_g_per_cm3": 3.36, "formation_energy_eV_per_atom": -2.279, "band_gap_eV": 5.21, "least_direct_gap_eV": 5.21, "magnetic_order": "none"}, "measured": ["Measured at an unlisted temperature: a = 6.584 Å, b = 6.871 Å and c = 4.342 Å (Brackett et al., Journal of Inorganic and Nuclear Chemistry 25, 1295, 1963; COD 4031227). The relaxed volume is 0.7% larger. In the measured cell, the relaxed fractional coordinates put every atom within 0.17 Å of its measured place."], "notes_on_the_results": {"notes": ["Relaxed CaBr₂: space group Pnnm, 6 atoms in the primitive cell, 32.97 Å³ per atom, 3.36 g/cm³", "Neighbours: Ca has 6 Br (4 at 2.90 and 2 at 2.92 Å) [CaBr₆ octahedron, angles 84 to 96°]. Br has 3 Ca (2 at 2.90 and 1 at 2.92 Å).", "Formation energy: −2.279 eV per atom, from fcc Ca (space group Fm-3m) and solid Br₂ (space group Cmce).", "Magnetism: no moments survive from a start with parallel spins.", "Band gap (LAK): 5.21 eV, direct, at Γ."]}, "run_times": {"this_calculation": ["VASP, LAK single point, 2 runs (6 atoms): 95 s (24 k-points, spin-polarised, light settings) and 1.7 min (120 k-points) on 4 vCPUs (AMD EPYC).", "The learned potential PET-OMat, finite-difference Hessian to precondition DFT's relaxation (6 atoms): 9 s on 4 vCPUs (AMD EPYC).", "VASP, LAK relaxation (6 atoms, 24 k-points, 3 steps): 2.5 min on 4 vCPUs (AMD EPYC).", "VASP, LAK single point with band energies (6 atoms, 48 k-points, bands at 91 k-points): 5.5 min on 4 vCPUs (AMD EPYC).", "Together these used 46 vCPU-minutes."]}}